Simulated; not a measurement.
{"formula": "Ru2Rh", "space_group": "C2/m", "property": "orbital make-up of the electronic states", "method": {"name": "r²SCAN, with Löwdin's projections of the states", "program": "our DFT code", "known_error": "In our tests on 61 crystals, our DFT code and VASP agreed within 0.05 eV on a centre and 1 point on a share nine times in ten, but another choice of orbitals often changes a share by 10 to 60% of itself, and typically moves a centre by 0.1 eV, or by 0.3 for an early metal's d and 0.7 for a metal's p."}, "notes": ["Our DFT code projects the states on free atoms' orbitals, made orthogonal by Löwdin's method, and our own script averages over energy, so counts and shares are approximate.", "A shell's centre is the mean energy of the middle 80% of its filled states, over all its element's atoms, and its marks are the means around their 10% and 90% points. Its count includes its share of the bonds, so a formally empty shell has one too.", "Energies are from the Fermi level, and states are counted down to −12 eV. A shell may have gaps between its marks, so its centre is a mean and needn't be a level. Weight in a distant band can pull a mark far out, and the centre too.", "Densities of states are of both spins, and are converged to about 5%, except beside narrow peaks and in dips. Those at the Fermi level are averaged over about 0.1 eV, so beside a steep edge they take in its tail.", "The rest of the states lies in shells that aren't named, such as most elements' outer s, or in no orbital, as between the atoms. Most metals' empty p shells aren't projected on, so their neighbours' counts and shares take in part of that weight."], "caution": "The crystal's structure or ground state is in some doubt; see the notes after the results.", "structure": {"cell": {"a": 9.766, "b": 2.703, "c": 6.345, "beta": 103.64}, "sites": [["Ru", "4i", 0.1419, 0, 0.0293], ["Ru", "4i", 0.1975, 0, 0.6416], ["Rh", "4i", 0.4729, 0, 0.6958]], "relaxed_in": "r²SCAN", "starting_structure": "a calculated one from the Alexandria database"}, "values": {"filled_shells": {"Ru 4d": {"electrons_per_atom": 7.1, "centre_eV": -3.29, "lower_mark_eV": -5.8, "upper_mark_eV": -0.8}, "Rh 4d": {"electrons_per_atom": 8.1, "centre_eV": -3.47, "lower_mark_eV": -5.8, "upper_mark_eV": -1.0}}, "states_at_the_fermi_level_per_eV_per_atom": 0.93, "mean_states_per_eV_per_atom_in_ranges_from_the_fermi_level": {"−1.5 to 0 eV": 0.92, "−0.3 to 0 eV": 0.89, "0 to 0.3 eV": 0.92, "0 to 1.5 eV": 1.34}, "shares_at_the_fermi_level_percent": {"Ru 4d": 62, "Rh 4d": 32, "the rest": 6}, "states_at_the_fermi_level_per_eV_per_atom_of_its_element": {"Ru 4d": 0.87, "Rh 4d": 0.88}}, "ground_state": {"method": "r²SCAN", "program": "our DFT code", "energy_above_hull_meV_per_atom": 14, "magnetic_order": "none"}, "notes_on_the_results": {"notes": ["Within 1.5 eV of the Fermi level the density of states, per eV and atom and averaged over about 0.1 eV, is highest (1.72) at +1.20 eV. Within 1.5 eV of the Fermi level it is lowest (0.86) at −0.65 eV.", "The remaining notes are on the crystal's structure and ground state.", "The crystal lies 14 meV per atom above another structure of this formula, one from Alexandria in space group Cmcm."]}, "run_times": {"this_property": ["Our DFT code, r²SCAN single point with density of states (6 atoms, 1,176 k-points, 6,875-point k-mesh for the density of states): 33 s on 16 vCPUs (AMD EPYC)."]}}